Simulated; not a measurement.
{"formula": "YFe2B6", "space_group": "Immm", "property": "orbital make-up of the electronic states", "method": {"name": "r²SCAN, with Löwdin's projections of the states", "program": "our DFT code", "known_error": "In our tests on 61 crystals, our DFT code and VASP agreed within 0.05 eV on a centre and 1 point on a share nine times in ten, but another choice of orbitals often changes a share by 10 to 60% of itself, and typically moves a centre by 0.1 eV, or by 0.3 for an early metal's d and 0.7 for a metal's p."}, "notes": ["Our DFT code projects the states on free atoms' orbitals, made orthogonal by Löwdin's method, and our own script averages over energy, so counts and shares are approximate.", "A shell's centre is the mean energy of the middle 80% of its filled states, over all its element's atoms, and its marks are the means around their 10% and 90% points. Its count includes its share of the bonds, so a formally empty shell has one too.", "Energies are from the Fermi level, and states are counted down to −12 eV, or −17 for Y 4d and B 2p. A shell may have gaps between its marks, so its centre is a mean and needn't be a level. Weight in a distant band can pull a mark far out, and the centre too.", "Densities of states are of both spins, and are converged to about 5%, except beside narrow peaks and in dips. Those at the Fermi level are averaged over about 0.1 eV, so beside a steep edge they take in its tail.", "The rest of the states lies in shells that aren't named, such as most elements' outer s, or in no orbital, as between the atoms. Most metals' empty p shells aren't projected on, so their neighbours' counts and shares take in part of that weight.", "The d shell of Y is wide enough to take in part of the neighbours' states, so its weight in the filled states and at the Fermi level can be too high.", "The remaining notes are on the crystal's structure and ground state.", "r²SCAN puts the magnetic metals Cr, Fe and Co too low in energy beside many of their compounds, so one that has been made can seem unstable, most of all where that element is among its competing phases.", "r²SCAN can give a metal moments that are too large, or that the real one lacks, and can choose the wrong order."], "caution": "The crystal's structure or ground state is in some doubt; see the notes after the results.", "structure": {"cell": {"a": 3.089, "b": 6.306, "c": 8.222}, "sites": [["Y", "2a", 0, 0, 0], ["Fe", "4j", 0.5, 0, 0.3429], ["B", "4h", 0, 0.1441, 0.5], ["B", "8l", 0, 0.2383, 0.3051]], "relaxed_in": "r²SCAN", "starting_structure": "a calculated one from the Alexandria database"}, "values": {"filled_shells": {"Y 4d": {"electrons_per_atom": 2.0, "centre_eV": -4.28, "lower_mark_eV": -10.6, "upper_mark_eV": -1.0}, "Fe 3d": {"electrons_per_atom": 6.7, "centre_eV": -3.08, "lower_mark_eV": -6.2, "upper_mark_eV": -0.8}, "B 2p": {"electrons_per_atom": 2.6, "centre_eV": -5.48, "lower_mark_eV": -10.4, "upper_mark_eV": -1.9}}, "states_at_the_fermi_level_per_eV_per_atom": 0.23, "mean_states_per_eV_per_atom_in_ranges_from_the_fermi_level": {"−1.5 to 0 eV": 0.33, "−0.3 to 0 eV": 0.3, "0 to 0.3 eV": 0.29, "0 to 1.5 eV": 0.39}, "shares_at_the_fermi_level_percent": {"Fe 3d": 62, "B 2p": 28, "Y 4d": 6, "the rest": 4}, "states_at_the_fermi_level_per_eV_per_atom_of_its_element": {"Y 4d": 0.11, "Fe 3d": 0.64, "B 2p": 0.097}}, "ground_state": {"method": "r²SCAN", "program": "our DFT code", "energy_above_hull_meV_per_atom": 34, "magnetic_order": "antiferromagnetic"}, "notes_on_the_results": {"notes": ["Within 1.5 eV of the Fermi level the density of states, per eV and atom and averaged over about 0.1 eV, is highest (0.48) at +0.35 eV. Within 1.5 eV of the Fermi level it is lowest (0.17) at −0.45 eV.", "The remaining notes are on the crystal's structure and ground state.", "In its magnetic order, a distortion shifts atoms by up to 0.01 Å, which is averaged out in the structure that is given."]}, "run_times": {"this_property": ["Our DFT code, r²SCAN single point with density of states (18 atoms, 576 k-points, 3,388-point k-mesh for the density of states, spin-polarised): 1.7 min on 16 vCPUs (AMD EPYC)."]}}